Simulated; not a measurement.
{"material": "amorphous Si₀.₇Y₀.₃O₁.₈₅ on InGaAs₂", "family": "amorphous insulators on silicon, germanium and other cubic channels", "design": {"channel": "InGaAs2", "host": "Si", "guest": "Y", "share": 0.3, "nitrogen": 0}, "what": "one periodic stack of amorphous Si₀.₇Y₀.₃O₁.₈₅ and InGaAs₂(001), with two interfaces", "formula": "Ga24In24Y16As40O110Si37", "method": "A stack is periodic, with two abrupt interfaces on InGaAs₂(001), and has no native oxide, interlayer, hydrogen or fixed charge. Both of the channel's faces end in Ga and In. The insulator has just enough extra anions to take the electrons of the faces' cut bonds. The channel is an unstrained, ordered cell of eight atoms, and not a random alloy. The insulator was melted and quenched between the faces by the learned potential PET-MAD, with every mass set to 25 u, under restraints that keep the channel whole, its back bonds free of anions, the anions apart and the film unpolarised. Then r²SCAN relaxed it for up to about eight steps at one k-point, with the channel's inner planes held, and lined up the two sides by the potentials at their atoms. The insulator's edges are medians over 6 cells of the glass alone, which PET-MAD quenched and r²SCAN relaxed. They are from PBE0 with 1/ε∞ of exact exchange, in one snapshot of PET-MAD's zero-point and 300 K vibrations. The channel's edges are HSE06's at r²SCAN's lattice, with the valence edge raised as spin–orbit coupling raises r²SCAN's. The code is our DFT code, but for the channel's lattice and spin–orbit shift and the glass's ε∞, which are VASP's.", "check_against_measurements": {"summary": "This method failed its check, against internal photoemission from one group on 12 channels and photoemission from seven groups on silicon. Between channels, a change in the insulator's conduction edge over the channel's valence edge was 0.68 eV off (root mean square), where 0.5 was allowed and predicting no change gives 0.70. A change of insulator was 0.69 eV off for electrons, against 0.64, and 0.87 for holes, against 0.92. Without silica, both were about twice as far off as predicting no change. Against internal photoemission, the conduction edges of insulators other than silica lay 0.5 eV too low on silicon, on average, and 0.5 eV too high on germanium. Barriers for holes were 0.7 eV too high on average, and Al₂O₃'s and HfO₂'s on silicon 0.9 to 2.3 eV too high. Nine of the alloy channels weren't compared, SiGe among them. The channel's gap, which the barrier for electrons subtracts, is unchecked, as are the density, the permittivity and the bonds.", "properties": {}}, "caveats": ["The potential feels no long-range field, and it sets where the ions near the interface end up, and so the interface's dipole. Melting eight pairs again in r²SCAN moved their mean barriers by up to 0.7 eV, and the standard errors leave that out.", "A stack has a gap if r²SCAN gives it over 0.3 eV at its one k-point. The others are averaged in, and the mean is unsound if they are the majority.", "By our own rule, a cell is partly crystallised if its cations' strongest Bragg peak is over half a perfect crystal's. Glassy ones have 0.15 to 0.4 of it, and some lie between.", "The hybrid's gaps of these glasses can miss those of real films by about 2 eV either way. Silica's is 9.9 eV against a measured 8.9 (Afanas'ev and Stesmans, 2000)."], "this_stack": {"electron_barrier_ev": 3.704, "hole_barrier_ev": 3.588, "r2scan_gap_at_one_k_point_ev": 1.281}, "mean_of_all_stacks": {"electron_barrier_ev": 3.739, "hole_barrier_ev": 3.553, "percent_with_a_gap": 100.0}, "partly_crystallised": false, "strongest_bragg_peak_of_the_cations": 0.131, "mean_atom_of_the_channel_faces": {"bonds_to_insulator_anions": 2.0, "bonds_to_insulator_cations": 0.062, "bonds_along_the_face": 0.0, "share_with_under_four_bonds": 0.125}, "largest_force_left_ev_angstrom": 0.062, "quench_ps": 13.8, "structure_from_learned_potential": {"lattice_angstrom": [[11.782, 0.0, 0.0], [0.0, 11.782, 0.0], [0.0, 0.0, 33.544]], "sites_fractional": [["Ga", 0.9841, 0.9589, 0.4369], ["In", 0.2808, 0.2632, 0.4254], ["Ga", 0.9945, 0.4613, 0.4383], ["In", 0.2669, 0.7569, 0.4414], ["Ga", 0.5285, 0.0398, 0.449], ["In", 0.7488, 0.2573, 0.4329], ["Ga", 0.4779, 0.4645, 0.4575], ["In", 0.7498, 0.7495, 0.4336], ["As", 0.115, 0.3652, 0.39], ["As", 0.4068, 0.1171, 0.3922], ["As", 0.1086, 0.8504, 0.3938], ["As", 0.3942, 0.6212, 0.3994], ["As", 0.6027, 0.3841, 0.3969], ["As", 0.8893, 0.1175, 0.3973], ["As", 0.6076, 0.8842, 0.3994], ["As", 0.887, 0.6105, 0.3974], ["Ga", 0.9976, 0.2416, 0.3497], ["In", 0.2464, 0.9929, 0.3537], ["Ga", 0.993, 0.7388, 0.3499], ["In", 0.2548, 0.5097, 0.3523], ["Ga", 0.5068, 0.2539, 0.3499], ["In", 0.7463, 0.9983, 0.3527], ["Ga", 0.4961, 0.7506, 0.3534], ["In", 0.745, 0.4978, 0.3518], ["As", 0.1151, 0.125, 0.3073], ["As", 0.385, 0.375, 0.3073], ["As", 0.1151, 0.625, 0.3073], ["As", 0.385, 0.875, 0.3073], ["As", 0.6151, 0.125, 0.3073], ["As", 0.885, 0.375, 0.3073], ["As", 0.6151, 0.625, 0.3073], ["As", 0.885, 0.875, 0.3073], ["Ga", 0.0, 0.0, 0.2634], ["In", 0.25, 0.25, 0.2634], ["Ga", 0.0, 0.5, 0.2634], ["In", 0.25, 0.75, 0.2634], ["Ga", 0.5, 0.0, 0.2634], ["In", 0.75, 0.25, 0.2634], ["Ga", 0.5, 0.5, 0.2634], ["In", 0.75, 0.75, 0.2634], ["As", 0.1151, 0.375, 0.2195], ["As", 0.385, 0.125, 0.2195], ["As", 0.1151, 0.875, 0.2195], ["As", 0.385, 0.625, 0.2195], ["As", 0.6151, 0.375, 0.2195], ["As", 0.885, 0.125, 0.2195], ["As", 0.6151, 0.875, 0.2195], ["As", 0.885, 0.625, 0.2195], ["Ga", 0.0, 0.25, 0.1756], ["In", 0.25, 0.0, 0.1756], ["Ga", 0.0, 0.75, 0.1756], ["In", 0.25, 0.5, 0.1756], ["Ga", 0.5, 0.25, 0.1756], ["In", 0.75, 0.0, 0.1756], ["Ga", 0.5, 0.75, 0.1756], ["In", 0.75, 0.5, 0.1756], ["As", 0.1151, 0.125, 0.1317], ["As", 0.385, 0.375, 0.1317], ["As", 0.1151, 0.625, 0.1317], ["As", 0.385, 0.875, 0.1317], ["As", 0.6151, 0.125, 0.1317], ["As", 0.885, 0.375, 0.1317], ["As", 0.6151, 0.625, 0.1317], ["As", 0.885, 0.875, 0.1317], ["Ga", 0.9984, 0.0028, 0.091], ["In", 0.2528, 0.2489, 0.0889], ["Ga", 0.9992, 0.5064, 0.0895], ["In", 0.2442, 0.7571, 0.0878], ["Ga", 0.5034, 0.0059, 0.0858], ["In", 0.7505, 0.2463, 0.0877], ["Ga", 0.4977, 0.5062, 0.089], ["In", 0.7466, 0.754, 0.0858], ["As", 0.1216, 0.3866, 0.0496], ["As", 0.3868, 0.1361, 0.0413], ["As", 0.1266, 0.9061, 0.0473], ["As", 0.3768, 0.6248, 0.0456], ["As", 0.626, 0.3904, 0.0457], ["As", 0.8831, 0.1143, 0.0468], ["As", 0.6327, 0.8948, 0.0389], ["As", 0.9037, 0.6439, 0.0427], ["Ga", 0.0121, 0.2468, 0.0139], ["In", 0.2184, 0.0532, 0.9959], ["Ga", 0.0119, 0.802, 0.0013], ["In", 0.2462, 0.4977, 0.9981], ["Ga", 0.4867, 0.2895, 0.0064], ["In", 0.7963, 0.9968, 0.9858], ["Ga", 0.4734, 0.7849, 0.0167], ["In", 0.8006, 0.4805, 0.0077], ["O", 0.0838, 0.32, 0.6268], ["O", 0.4656, 0.4669, 0.5509], ["O", 0.7057, 0.2045, 0.6969], ["Si", 0.3924, 0.0175, 0.5382], ["O", 0.1094, 0.5155, 0.4691], ["Si", 0.2281, 0.0186, 0.4772], ["O", 0.7527, 0.4124, 0.7144], ["O", 0.0432, 0.6213, 0.5352], ["O", 0.3735, 0.84, 0.9058], ["Si", 0.7359, 0.9788, 0.7564], ["Si", 0.7867, 0.7509, 0.6376], ["O", 0.5402, 0.6262, 0.6845], ["O", 0.5678, 0.4852, 0.9237], ["Si", 0.3738, 0.7869, 0.5883], ["O", 0.9167, 0.4102, 0.547], ["Si", 0.4003, 0.8599, 0.7348], ["O", 0.7364, 0.3255, 0.8031], ["O", 0.5976, 0.4093, 0.4888], ["O", 0.3594, 0.3619, 0.4688], ["O", 0.6198, 0.0875, 0.5796], ["O", 0.8978, 0.3609, 0.4679], ["O", 0.749, 0.3708, 0.9319], ["O", 0.3921, 0.6818, 0.5578], ["O", 0.7002, 0.5667, 0.7888], ["O", 0.0866, 0.721, 0.7049], ["O", 0.6513, 0.7903, 0.6464], ["O", 0.0235, 0.6717, 0.6085], ["O", 0.9259, 0.043, 0.8649], ["O", 0.6092, 0.7608, 0.5511], ["Si", 0.4638, 0.3962, 0.9366], ["Si", 0.265, 0.7872, 0.8828], ["O", 0.7979, 0.6196, 0.629], ["O", 0.9953, 0.6847, 0.9171], ["Y", 0.0398, 0.0846, 0.5377], ["O", 0.1105, 0.1791, 0.982], ["Si", 0.15, 0.838, 0.7073], ["Si", 0.3104, 0.0809, 0.7738], ["O", 0.7552, 0.9567, 0.5292], ["O", 0.1294, 0.7361, 0.9749], ["O", 0.3931, 0.1574, 0.8003], ["O", 0.511, 0.3612, 0.8307], ["O", 0.6477, 0.1367, 0.4644], ["Si", 0.8075, 0.291, 0.7097], ["Y", 0.5796, 0.4619, 0.7028], ["O", 0.0701, 0.9747, 0.5927], ["Si", 0.1785, 0.2243, 0.6167], ["O", 0.3181, 0.4228, 0.8142], ["O", 0.7454, 0.8516, 0.7734], ["O", 0.5213, 0.2745, 0.9517], ["O", 0.2021, 0.714, 0.497], ["O", 0.2675, 0.6134, 0.7789], ["O", 0.0784, 0.2799, 0.5094], ["O", 0.4273, 0.5891, 0.4869], ["Y", 0.0108, 0.1195, 0.7208], ["O", 0.1322, 0.5224, 0.9536], ["Y", 0.8822, 0.1875, 0.8119], ["Si", 0.8961, 0.6162, 0.8926], ["O", 0.893, 0.3348, 0.9866], ["Y", 0.5104, 0.215, 0.6051], ["Si", 0.4559, 0.4572, 0.8021], ["O", 0.2572, 0.9884, 0.5246], ["O", 0.4854, 0.4374, 0.7566], ["O", 0.2221, 0.6711, 0.9054], ["O", 0.7671, 0.0075, 0.9224], ["Si", 0.2181, 0.3004, 0.7279], ["O", 0.5356, 0.1113, 0.6584], ["O", 0.3237, 0.3252, 0.6999], ["O", 0.7837, 0.584, 0.9207], ["O", 0.1521, 0.9024, 0.6642], ["Si", 0.6441, 0.0852, 0.6843], ["O", 0.9728, 0.9016, 0.5308], ["Si", 0.0877, 0.9626, 0.7869], ["Si", 0.7505, 0.4588, 0.8125], ["O", 0.02, 0.4849, 0.6753], ["O", 0.8839, 0.1935, 0.524], ["O", 0.4797, 0.01, 0.5007], ["O", 0.2518, 0.5142, 0.531], ["O", 0.4937, 0.8406, 0.7006], ["O", 0.7255, 0.1787, 0.9724], ["Si", 0.8348, 0.0981, 0.8946], ["O", 0.1076, 0.5089, 0.8206], ["O", 0.4267, 0.7815, 0.7737], ["Y", 0.5959, 0.1175, 0.9222], ["O", 0.1, 0.2835, 0.7026], ["O", 0.3838, 0.9938, 0.7464], ["O", 0.2275, 0.1728, 0.7477], ["Si", 0.8473, 0.9479, 0.6779], ["O", 0.2939, 0.9342, 0.4485], ["Y", 0.1321, 0.6151, 0.6546], ["Y", 0.9844, 0.866, 0.8741], ["O", 0.3065, 0.2785, 0.6237], ["O", 0.85, 0.8114, 0.6775], ["O", 0.1681, 0.1891, 0.5713], ["Y", 0.3592, 0.2675, 0.856], ["Si", 0.6803, 0.6797, 0.5234], ["O", 0.096, 0.9353, 0.7378], ["Si", 0.0877, 0.9963, 0.6385], ["Si", 0.0222, 0.3543, 0.6684], ["Si", 0.5307, 0.7492, 0.6661], ["O", 0.9045, 0.2822, 0.6732], ["O", 0.2426, 0.7843, 0.5993], ["O", 0.9576, 0.4995, 0.8794], ["O", 0.023, 0.8629, 0.8099], ["Si", 0.3848, 0.5688, 0.5317], ["O", 0.7333, 0.075, 0.7907], ["O", 0.6567, 0.6725, 0.4767], ["O", 0.8884, 0.4961, 0.8076], ["O", 0.6321, 0.0115, 0.7259], ["O", 0.2967, 0.0237, 0.9435], ["O", 0.8667, 0.8731, 0.4645], ["O", 0.2596, 0.1535, 0.4763], ["Si", 0.6984, 0.4779, 0.9072], ["O", 0.0139, 0.0793, 0.7841], ["O", 0.1571, 0.8696, 0.882], ["O", 0.8179, 0.7299, 0.526], ["O", 0.28, 0.4963, 0.6499], ["O", 0.9644, 0.0136, 0.6629], ["O", 0.4607, 0.591, 0.8156], ["O", 0.6863, 0.5473, 0.5436], ["O", 0.5183, 0.9733, 0.9446], ["Y", 0.6983, 0.1453, 0.5276], ["O", 0.4061, 0.4223, 0.9814], ["Si", 0.3681, 0.6868, 0.802], ["O", 0.1523, 0.1173, 0.6472], ["Si", 0.9455, 0.3191, 0.5134], ["O", 0.7134, 0.4724, 0.86], ["Si", 0.1221, 0.6504, 0.9377], ["O", 0.2173, 0.0034, 0.7988], ["O", 0.9118, 0.8744, 0.9702], ["Si", 0.8503, 0.8665, 0.5144], ["O", 0.9983, 0.3129, 0.8358], ["O", 0.8835, 0.2351, 0.7457], ["Y", 0.6001, 0.1953, 0.8188], ["O", 0.4468, 0.7686, 0.6284], ["O", 0.3678, 0.3824, 0.9045], ["O", 0.8501, 0.9935, 0.7249], ["O", 0.0878, 0.018, 0.4752], ["O", 0.8667, 0.7069, 0.857], ["O", 0.1846, 0.4064, 0.7557], ["O", 0.3723, 0.8493, 0.9849], ["Y", 0.09, 0.7881, 0.5656], ["Si", 0.3913, 0.9245, 0.9438], ["O", 0.4988, 0.1634, 0.8714], ["O", 0.4204, 0.9132, 0.5705], ["O", 0.7372, 0.1638, 0.8684], ["O", 0.3104, 0.7493, 0.8392], ["Si", 0.9923, 0.4464, 0.836], ["Si", 0.8155, 0.2665, 0.9533], ["Y", 0.8247, 0.6994, 0.7918], ["Si", 0.2154, 0.4919, 0.7917], ["Y", 0.2634, 0.2925, 0.522], ["Si", 0.1474, 0.5895, 0.5067], ["O", 0.8955, 0.1956, 0.923], ["O", 0.8181, 0.8369, 0.602], ["O", 0.28, 0.8152, 0.7186], ["O", 0.3934, 0.1476, 0.5556], ["Si", 0.3489, 0.3825, 0.6557], ["O", 0.4857, 0.3756, 0.6511], ["Y", 0.8925, 0.5765, 0.5735], ["O", 0.7383, 0.0098, 0.6577], ["Si", 0.599, 0.4346, 0.5361], ["Y", 0.6511, 0.9058, 0.5864], ["O", 0.6291, 0.318, 0.5598]]}, "structure_after_r2scan": {"lattice_angstrom": [[11.782, 0.0, 0.0], [0.0, 11.782, 0.0], [0.0, 0.0, 33.544]], "sites_fractional": [["Ga", 0.9776, 0.9563, 0.4358], ["In", 0.2746, 0.2606, 0.4251], ["Ga", 0.9905, 0.459, 0.4368], ["In", 0.261, 0.756, 0.4406], ["Ga", 0.5264, 0.0402, 0.4473], ["In", 0.748, 0.2577, 0.433], ["Ga", 0.4755, 0.4551, 0.4578], ["In", 0.7449, 0.7446, 0.4316], ["As", 0.1121, 0.363, 0.389], ["As", 0.4033, 0.1172, 0.3915], ["As", 0.1037, 0.8487, 0.393], ["As", 0.3928, 0.622, 0.3995], ["As", 0.6002, 0.3819, 0.3968], ["As", 0.8873, 0.1177, 0.3971], ["As", 0.6035, 0.8818, 0.3988], ["As", 0.8864, 0.6099, 0.3966], ["Ga", 0.9949, 0.2394, 0.3493], ["In", 0.244, 0.9908, 0.3541], ["Ga", 0.9902, 0.7368, 0.3491], ["In", 0.2537, 0.5089, 0.3529], ["Ga", 0.5052, 0.2524, 0.3497], ["In", 0.7449, 0.9968, 0.353], ["Ga", 0.4934, 0.7486, 0.3529], ["In", 0.7435, 0.4965, 0.3519], ["As", 0.1151, 0.125, 0.3073], ["As", 0.385, 0.375, 0.3073], ["As", 0.1151, 0.625, 0.3073], ["As", 0.385, 0.875, 0.3073], ["As", 0.6151, 0.125, 0.3073], ["As", 0.885, 0.375, 0.3073], ["As", 0.6151, 0.625, 0.3073], ["As", 0.885, 0.875, 0.3073], ["Ga", 0.0, 0.0, 0.2634], ["In", 0.25, 0.25, 0.2634], ["Ga", 0.0, 0.5, 0.2634], ["In", 0.25, 0.75, 0.2634], ["Ga", 0.5, 0.0, 0.2634], ["In", 0.75, 0.25, 0.2634], ["Ga", 0.5, 0.5, 0.2634], ["In", 0.75, 0.75, 0.2634], ["As", 0.1151, 0.375, 0.2195], ["As", 0.385, 0.125, 0.2195], ["As", 0.1151, 0.875, 0.2195], ["As", 0.385, 0.625, 0.2195], ["As", 0.6151, 0.375, 0.2195], ["As", 0.885, 0.125, 0.2195], ["As", 0.6151, 0.875, 0.2195], ["As", 0.885, 0.625, 0.2195], ["Ga", 0.0, 0.25, 0.1756], ["In", 0.25, 0.0, 0.1756], ["Ga", 0.0, 0.75, 0.1756], ["In", 0.25, 0.5, 0.1756], ["Ga", 0.5, 0.25, 0.1756], ["In", 0.75, 0.0, 0.1756], ["Ga", 0.5, 0.75, 0.1756], ["In", 0.75, 0.5, 0.1756], ["As", 0.1151, 0.125, 0.1317], ["As", 0.385, 0.375, 0.1317], ["As", 0.1151, 0.625, 0.1317], ["As", 0.385, 0.875, 0.1317], ["As", 0.6151, 0.125, 0.1317], ["As", 0.885, 0.375, 0.1317], ["As", 0.6151, 0.625, 0.1317], ["As", 0.885, 0.875, 0.1317], ["Ga", 0.0006, 0.0004, 0.0901], ["In", 0.2535, 0.2473, 0.0887], ["Ga", 0.9998, 0.5051, 0.0892], ["In", 0.2468, 0.7539, 0.0873], ["Ga", 0.5038, 0.0033, 0.086], ["In", 0.7525, 0.2438, 0.0873], ["Ga", 0.5001, 0.5032, 0.0889], ["In", 0.7484, 0.7518, 0.0855], ["As", 0.1177, 0.381, 0.0487], ["As", 0.3847, 0.1288, 0.0408], ["As", 0.1267, 0.8999, 0.0458], ["As", 0.3779, 0.6189, 0.0447], ["As", 0.626, 0.3863, 0.0445], ["As", 0.8823, 0.1088, 0.0455], ["As", 0.632, 0.8913, 0.0381], ["As", 0.9044, 0.6414, 0.0413], ["Ga", 0.0113, 0.2403, 0.0116], ["In", 0.2166, 0.0472, 0.9943], ["Ga", 0.012, 0.7963, 0.9987], ["In", 0.2445, 0.492, 0.9984], ["Ga", 0.4854, 0.2814, 0.0067], ["In", 0.7933, 0.987, 0.9844], ["Ga", 0.4738, 0.7791, 0.0156], ["In", 0.8011, 0.4763, 0.0069], ["O", 0.0641, 0.2941, 0.6244], ["O", 0.4566, 0.4612, 0.5507], ["O", 0.6864, 0.1958, 0.6987], ["Si", 0.3892, 0.0153, 0.5363], ["O", 0.1075, 0.5161, 0.4658], ["Si", 0.2216, 0.0157, 0.4765], ["O", 0.739, 0.403, 0.7134], ["O", 0.0347, 0.614, 0.533], ["O", 0.3671, 0.8307, 0.9035], ["Si", 0.7229, 0.9678, 0.7552], ["Si", 0.7743, 0.7487, 0.6348], ["O", 0.5306, 0.6205, 0.6812], ["O", 0.5641, 0.4747, 0.9253], ["Si", 0.3662, 0.7869, 0.5851], ["O", 0.9028, 0.4064, 0.5456], ["Si", 0.3832, 0.8507, 0.7325], ["O", 0.7247, 0.3157, 0.8031], ["O", 0.5912, 0.3954, 0.4901], ["O", 0.3538, 0.3563, 0.4687], ["O", 0.6095, 0.0814, 0.5778], ["O", 0.8919, 0.3591, 0.4664], ["O", 0.7423, 0.351, 0.9277], ["O", 0.3793, 0.6772, 0.5563], ["O", 0.6841, 0.5558, 0.7892], ["O", 0.0692, 0.7053, 0.7065], ["O", 0.6394, 0.788, 0.6443], ["O", 0.0182, 0.6656, 0.6068], ["O", 0.9178, 0.0313, 0.8642], ["O", 0.5965, 0.7561, 0.5442], ["Si", 0.4591, 0.3863, 0.937], ["Si", 0.2571, 0.7781, 0.8815], ["O", 0.7882, 0.6173, 0.6268], ["O", 0.9913, 0.6697, 0.9177], ["Y", 0.0256, 0.0773, 0.5366], ["O", 0.1096, 0.1733, 0.9792], ["Si", 0.1312, 0.8234, 0.7073], ["Si", 0.2946, 0.0709, 0.7729], ["O", 0.7467, 0.9544, 0.5263], ["O", 0.1294, 0.7253, 0.9737], ["O", 0.3772, 0.1471, 0.7995], ["O", 0.499, 0.3523, 0.8268], ["O", 0.6456, 0.136, 0.4627], ["Si", 0.7919, 0.2801, 0.7097], ["Y", 0.5668, 0.4557, 0.7005], ["O", 0.0507, 0.9671, 0.5921], ["Si", 0.1678, 0.2076, 0.6147], ["O", 0.3046, 0.4135, 0.8119], ["O", 0.7334, 0.8408, 0.7723], ["O", 0.5152, 0.2636, 0.9517], ["O", 0.1945, 0.7119, 0.496], ["O", 0.254, 0.6046, 0.7768], ["O", 0.0705, 0.2819, 0.5092], ["O", 0.4257, 0.5814, 0.4866], ["Y", 0.9982, 0.1098, 0.7217], ["O", 0.133, 0.5104, 0.9525], ["Y", 0.8688, 0.1757, 0.8119], ["Si", 0.8911, 0.6031, 0.8934], ["O", 0.8879, 0.3271, 0.9845], ["Y", 0.501, 0.2078, 0.6047], ["Si", 0.4417, 0.4493, 0.7993], ["O", 0.2559, 0.9827, 0.5228], ["O", 0.4677, 0.433, 0.7533], ["O", 0.2166, 0.6603, 0.9033], ["O", 0.7582, 0.9961, 0.9213], ["Si", 0.2022, 0.2892, 0.7258], ["O", 0.523, 0.1017, 0.6573], ["O", 0.3071, 0.3096, 0.6971], ["O", 0.781, 0.5673, 0.922], ["O", 0.1284, 0.8827, 0.6632], ["Si", 0.6306, 0.0759, 0.6837], ["O", 0.964, 0.8942, 0.5281], ["Si", 0.073, 0.9496, 0.7871], ["Si", 0.7366, 0.4487, 0.8128], ["O", 0.997, 0.4675, 0.6685], ["O", 0.8747, 0.1905, 0.5214], ["O", 0.4784, 0.0121, 0.4992], ["O", 0.2445, 0.51, 0.529], ["O", 0.4757, 0.8332, 0.6978], ["O", 0.7199, 0.1674, 0.972], ["Si", 0.8272, 0.0863, 0.894], ["O", 0.0934, 0.4999, 0.8173], ["O", 0.4126, 0.7719, 0.7711], ["Y", 0.5888, 0.1085, 0.9213], ["O", 0.0838, 0.2728, 0.7005], ["O", 0.366, 0.9847, 0.7443], ["O", 0.2099, 0.1623, 0.7466], ["Si", 0.8366, 0.9453, 0.6768], ["O", 0.2875, 0.9337, 0.4468], ["Y", 0.1113, 0.6005, 0.6554], ["Y", 0.9764, 0.8563, 0.8767], ["O", 0.2914, 0.2714, 0.6209], ["O", 0.8409, 0.8098, 0.6735], ["O", 0.1591, 0.1738, 0.569], ["Y", 0.35, 0.2608, 0.8556], ["Si", 0.6716, 0.6712, 0.5193], ["O", 0.0791, 0.9213, 0.7378], ["Si", 0.0755, 0.9846, 0.6378], ["Si", 0.0031, 0.3357, 0.6652], ["Si", 0.5188, 0.7443, 0.6635], ["O", 0.8853, 0.2659, 0.6721], ["O", 0.2357, 0.8021, 0.5939], ["O", 0.9508, 0.4877, 0.8782], ["O", 0.0115, 0.8513, 0.8116], ["Si", 0.3775, 0.5631, 0.5307], ["O", 0.7188, 0.0645, 0.7891], ["O", 0.6543, 0.6544, 0.4724], ["O", 0.8735, 0.4889, 0.8075], ["O", 0.6195, 0.9967, 0.724], ["O", 0.2967, 0.0142, 0.9425], ["O", 0.8579, 0.8706, 0.462], ["O", 0.2506, 0.1508, 0.4754], ["Si", 0.6924, 0.4647, 0.9076], ["O", 0.999, 0.0661, 0.7841], ["O", 0.1495, 0.8609, 0.8825], ["O", 0.8072, 0.726, 0.5221], ["O", 0.2597, 0.4846, 0.6493], ["O", 0.9545, 0.0114, 0.6629], ["O", 0.4458, 0.5822, 0.8138], ["O", 0.6756, 0.5429, 0.5423], ["O", 0.5167, 0.9593, 0.9418], ["Y", 0.6874, 0.1443, 0.5265], ["O", 0.402, 0.4128, 0.9815], ["Si", 0.3541, 0.6783, 0.8], ["O", 0.1514, 0.0995, 0.6454], ["Si", 0.9369, 0.3166, 0.5123], ["O", 0.7013, 0.4643, 0.8601], ["Si", 0.1205, 0.6383, 0.9369], ["O", 0.2028, 0.992, 0.7975], ["O", 0.9174, 0.8727, 0.966], ["Si", 0.8405, 0.8624, 0.512], ["O", 0.9856, 0.3037, 0.8325], ["O", 0.8699, 0.2253, 0.7454], ["Y", 0.5884, 0.1856, 0.8175], ["O", 0.4365, 0.7622, 0.6253], ["O", 0.3662, 0.3744, 0.9037], ["O", 0.8374, 0.9849, 0.7243], ["O", 0.0811, 0.0134, 0.4747], ["O", 0.8574, 0.6957, 0.859], ["O", 0.1722, 0.3981, 0.7527], ["O", 0.3714, 0.8356, 0.9825], ["Y", 0.0813, 0.783, 0.5635], ["Si", 0.3888, 0.9126, 0.942], ["O", 0.4912, 0.1586, 0.8706], ["O", 0.4223, 0.9096, 0.5674], ["O", 0.7309, 0.1521, 0.8671], ["O", 0.2975, 0.7434, 0.8368], ["Si", 0.98, 0.4371, 0.8341], ["Si", 0.8098, 0.2547, 0.9526], ["Y", 0.8055, 0.6894, 0.7945], ["Si", 0.2024, 0.4826, 0.7893], ["Y", 0.2547, 0.2874, 0.5219], ["Si", 0.1408, 0.5863, 0.5049], ["O", 0.8897, 0.181, 0.9229], ["O", 0.8031, 0.8297, 0.5976], ["O", 0.2632, 0.8041, 0.7167], ["O", 0.3867, 0.1443, 0.5543], ["Si", 0.3322, 0.3724, 0.654], ["O", 0.4691, 0.3694, 0.6496], ["Y", 0.884, 0.572, 0.5724], ["O", 0.7293, 0.0088, 0.6566], ["Si", 0.5905, 0.4283, 0.537], ["Y", 0.6368, 0.8988, 0.5815], ["O", 0.6206, 0.3138, 0.5618]]}, "definitions": "The barrier for holes is the channel's valence edge less the insulator's, and that for electrons is the insulator's conduction edge less the channel's. By our own rule, the glass's valence edge passes over one filled level for every 20 anions, which in oxides usually puts it 0.2 to 0.7 eV under the highest, and with nitrogen can put it further. Its conduction edge passes over up to as many empty levels that are spread over fewer than ten atoms.", "run_times": ["r²SCAN and HSE06 on the channel's crystal in our DFT code (8 atoms): 279 s on 16 vCPUs (AMD EPYC).", "melt, quench and vibrations of the glass with PET-MAD, 6 runs (114 atoms): 1,018 to 1,078 s each on 4 vCPUs (Intel Xeon).", "r²SCAN relaxation of the glass in our DFT code, 6 runs (114 atoms): 362 to 572 s each on 16 vCPUs (AMD EPYC, Intel Xeon).", "levels of the glass in our DFT code, once with HSE06 and twice with dielectric-dependent PBE0, 6 runs (114 atoms): 192 to 746 s each on 16 vCPUs (AMD EPYC, Intel Xeon).", "melt and quench of the insulator on the channel with PET-MAD, 10 runs (251 atoms): 561 to 1,678 s each on 16 vCPUs (AMD EPYC, Intel Xeon).", "r²SCAN relaxation of the stack in our DFT code, 10 runs (251 atoms): 242 to 694 s each on 16 vCPUs (AMD EPYC, Intel Xeon)."]}